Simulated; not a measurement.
{"formula": "RbLa2Br6", "space_group": "C2/m", "property": "magnetic ground state among collinear orders", "method": {"name": "r²SCAN+rVV10", "program": "dft", "known_error": "On insulators without a U in our tests, it told rightly whether a magnet has a net moment or is an antiferromagnet in 124 of 135, missed measured ordered moments by 0.4 μB on average, and gave an order to 9 of 22 that really have none. Its competing phases and elements may have used any of our builds. Put on one zero, their energies agreed within 0.13 meV per atom in nine of ten, but about one magnetic run in fifty ended in another state."}, "notes": ["The moments are spins alone, and a site's is that within a sphere whose radius is about 0.4 of its atom's shortest bond."], "caution": "Some of these results are doubtful; see the notes after them.", "structure": {"cell": {"a": 7.139, "b": 10.198, "c": 8.294, "beta": 100.42}, "sites": [["Rb", "2a", 0, 0, 0], ["La", "4h", 0, 0.2526, 0.5], ["Br", "4i", 0.2276, 0, 0.4009], ["Br", "8j", 0.1905, 0.317, 0.2128]], "relaxed_in": "r²SCAN+rVV10", "starting_structure": "a calculated one from the Alexandria database"}, "values": {"magnetic_order": "antiferromagnetic", "kind_of_order_is_decided_in_this_method": true, "net_moment_μB_per_formula_unit": 0.0, "site_moments_μB": {"La": [0.14, -0.14]}, "list_of_orders": [{"order": "the ground state's order (spins opposed in half of the La–La pairs at 3.55 Å, all at 5.05 Å, half at 6.21 Å and all at 8.30 Å)", "energy_meV_per_magnetic_atom": -21}, {"order": "spins opposed in half of the La–La pairs at 3.55 Å, all at 5.05 Å, half at 6.21 Å and none at 8.30 Å", "energy_meV_per_magnetic_atom": -21}, {"order": "spins opposed in half of the La–La pairs at 3.55 Å, none at 5.05 Å, half at 6.21 Å and all at 8.30 Å", "energy_meV_per_magnetic_atom": -21}, {"order": "spins opposed in half of the La–La pairs at 3.55 Å, none at 5.05 Å, half at 6.21 Å and none at 8.30 Å", "energy_meV_per_magnetic_atom": -21}, {"order": "no moments", "energy_meV_per_magnetic_atom": 0}, {"order": "spins opposed in none of the La–La pairs at 3.55 Å, all at 5.05 Å, all at 6.21 Å and none at 8.30 Å", "energy_meV_per_magnetic_atom": 1.9}]}, "ground_state": {"method": "r²SCAN+rVV10", "program": "dft", "energy_above_hull_meV_per_atom": 43}, "notes_on_the_results": {"notes": ["By their coarse meshes of k-points, the list's energies can be several meV off.", "Spins are opposed in half of the La–La pairs at 3.57 Å and in all at 5.05 Å. The spins form (1 1 −1) layers 2.6 Å apart, two up and two down. The pairs that Br bridges at over 140° are La–Br–La at 6.22 Å (151°), half opposed.", "This is the lowest state found from 14 collinear starts. The list's distances and energies, per La, are from rougher runs with fewer k-points, on the structure relaxed from parallel spins. With the two compared states relaxed and with the full k-points, this state lies 23 meV per La below the state without moments. The list leaves out further states, from +5.6 up. In the list, the states at 0 and +1.9 are metals.", "In its magnetic order, a distortion strains the crystal by up to 0.3% and shifts atoms by up to 0.03 Å, which is averaged out in the structure that is given. Before that averaging, La has 8 Br at 3.02 to 3.25 Å.", "In r²SCAN+rVV10, a gap as narrow as this crystal's is often half the real one, or less."]}}